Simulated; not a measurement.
{"subject": "Diffusion of one Fe adatom at an A step (with a square microfacet) of Pd(111)", "series": ["Adatoms at an A step (with a square microfacet) of Pd(111), in which the adatom changes", "Fe adatoms at an A step (with a square microfacet) of metals' close-packed faces, in which the substrate's metal changes"], "substrate": "The cell has Pd₈₀ and one adatom, in 10.96 × 11.30 Å at 90°, and is 24.4 Å high. It was cut from the fcc crystal (a = 3.875 Å in PBEsol), with close-packed rows along x, and its lowest 40 atoms are held. The slab is the vicinal (3 2 2) face, whose straight steps have no kinks and lie only four or five rows apart. The clean slab was relaxed in each semilocal method, also from one random shake, which found nothing lower by over 0.02 eV. No other reconstruction was tried, whatever the real face does.", "method": {"PBEsol": "Plane-wave PAW in the DFT code, with a cutoff of 420 eV (the middle of a smooth one), 3 × 3 k-points centred on Γ, Gaussian smearing of 0.15 eV extrapolated to zero, and a dipole correction. Spin is collinear, with a free moment. Each site and saddle is converged to 0.03 eV/Å on DFT's own forces, and each saddle's DFT curvature along its path is negative or nearly zero, unless a doubt says otherwise. Forces had an SCF tolerance of 1e-6 eV an atom, which is looser than the default. Each energy had the default, and the program's search for lower electronic states. In a magnetic slab that search keeps the order of the slab's moments.", "r²SCAN+rVV10": "Converged in the same way at its own lattice constant (+0.4%), with a cutoff of 510 eV. Its points began at PBEsol's, and it had no search of its own for other sites or paths.", "RPBE": "Converged in the same way at its own lattice constant (+2.7%), with a cutoff of 420 eV. Its points began at PBEsol's, and it had no search of its own for other sites or paths.", "search": "The learned potential PET-OMat-S v1.0.0, corrected to this case's 35 PBEsol points, proposed the structures. From 19 unlike places it found 7 sites and traced 5 paths between sites, and 3 exchanges with one surface atom, of which DFT followed the lowest if it came within about 0.6 eV of the hops. Every energy here is DFT's, but which sites a saddle joins, and the stability of each point in other directions, rest on that corrected potential.", "left_out": "The energies have no zero-point or thermal part, and no spin–orbit coupling. The cell is neutral, and the surface has no defects but those named."}, "known_errors": ["Against 5 measured barriers along steps, r²SCAN+rVV10's median error is 35% (0.27 eV), and against 10 measured Ehrlich–Schwoebel barriers it is 0.15 eV (120% of their mean size), with 0.68 eV the worst. PBEsol's are 39% and 136%, and RPBE's 30% and 98%. Always guessing the median measured value would err by 18% and 0.05 eV (44%), so both miss our marks. It was noticed afterwards that one measured descent probably counts from a trap at the step's brink. Counted so, r²SCAN+rVV10's median error falls to 0.10 eV (85%), which still misses. Real steps have kinks, at which descent can be easier. On flat faces, mostly of metals, r²SCAN+rVV10's barriers have a median error of 26% against 87 measurements, which misses our mark of 20%.", "Against 26 measured adsorption energies of metal atoms, nearly all on metals, r²SCAN+rVV10's median error is 26% (0.53 eV; always guessing the measured median gives 15%), and it binds too strongly in 21. That misses our mark of 10%.", "A harder search from other starts, begun on another potential, was made for 7 random cases of this sort (1 slower one had not ended, and may do worse). It changed none of 27 barriers by over 0.03 eV, and 1 more had a value in only one of the searches. Rearranged structures are only met by chance, and it met one over 0.1 eV below the usual search's lowest in none of those cases.", "In 4 random cases at steps, one more layer with a finer k-mesh and more vacuum changed barriers by a mean of 0.02 eV (4% of their mean size) and at most 0.05 eV, and adsorption energies by a mean of 0.01 eV (1% or less of their mean size) and at most 0.01 eV. It changed one case's Ehrlich–Schwoebel barriers by more, from +0.09 to -0.06 eV by a hop, and from -0.07 to -0.16 by exchange. Wider terraces weren't tried. "], "meanings": "An adsorption energy is from the clean slab and the free atom, and is negative where the atom binds. The terrace's hop runs along the step, between the first and second rows behind the edge's own. A barrier for descending counts from the lowest site at the brink, or from the terrace's if the brink has none. An Ehrlich–Schwoebel barrier is the descent's saddle less that of the terrace's hop. In an exchange the adatom takes the place of an atom of the edge, and pushes it out to the step's foot. Exchange on the terrace and along the foot isn't covered, though on some (100) faces it is the terrace's easier move.", "doubts": ["Some of these results are doubtful; see the notes after them."], "energies_eV": {"barrier for hopping on the terrace": {"PBEsol": 0.138, "r²SCAN+rVV10": 0.12, "RPBE": 0.114}, "barrier for hopping along the step's foot": {"PBEsol": 0.652, "r²SCAN+rVV10": 0.586, "RPBE": 0.563}, "barrier for descending by a hop": {"PBEsol": 0.716, "r²SCAN+rVV10": 0.769, "RPBE": 0.636}, "Ehrlich–Schwoebel barrier, by a hop": {"PBEsol": 0.685, "r²SCAN+rVV10": 0.787, "RPBE": 0.631}, "barrier for descending by exchange": {"PBEsol": 0.115, "r²SCAN+rVV10": 0.08, "RPBE": 0.05}, "Ehrlich–Schwoebel barrier, by exchange": {"PBEsol": 0.084, "r²SCAN+rVV10": 0.098, "RPBE": 0.046}, "energy at the step's foot, from the terrace": {"PBEsol": -1.019, "r²SCAN+rVV10": -1.013, "RPBE": -0.865}, "adsorption energy at the step's foot": {"PBEsol": -5.555, "r²SCAN+rVV10": -5.152, "RPBE": -4.297}, "adsorption energy in the rearranged structure": {"PBEsol": -5.611}}, "agreement_between_methods": ["The barrier for hopping along the step's foot spans 0.089 eV among these 3 methods, or 15% of their mean size.", "The adsorption energy at the step's foot spans 1.258 eV among these 3 methods, or 25% of their mean size.", "Of descent by a hop and descent by exchange, descent by exchange is lower in PBEsol, r²SCAN+rVV10 and RPBE.", "They agree on the sign of each energy that more than one of them gives."], "rates_per_second": {"about": "At 25, 100, 250 and 400 °C, for crossing one copy of that saddle from the site that its barrier counts from, by transition-state theory with no tunnelling or recrossing. Every method takes PBEsol's prefactors, which treat the adatom alone, on a held slab, as a quantum harmonic oscillator. The prefactors haven't been checked against measurements, and an error of 0.1 eV in a barrier changes a rate 49-fold at 25 °C and 5.6-fold at 400 °C.", "hopping on the terrace": {"prefactor": "3.2e12, 3.2e12, 3.2e12, 3.2e12 (from vibrations of 4.2, 4.2 and 7.2 THz at the site, and 5.7 and 7.1 THz across the saddle)", "note": "The barrier is under 3 kT from 250 °C in r²SCAN+rVV10 and RPBE, and from 400 °C in PBEsol. The motion is then no longer by separate hops, and the rate is only a scale.", "PBEsol": "1.5e10, 4.4e10, 1.5e11, 2.9e11", "r²SCAN+rVV10": "3.0e10, 7.6e10, 2.2e11, 4.0e11", "RPBE": "3.8e10, 9.2e10, 2.5e11, 4.4e11", "fastest_over_slowest": "2.5, 2.1, 1.7, 1.5"}, "hopping along the step's foot": {"prefactor": "5.5e12, 5.4e12, 5.4e12, 5.4e12 (from vibrations of 4.6, 4.9 and 6.2 THz at the site, and 3.8 and 6.9 THz across the saddle)", "PBEsol": "5.2e1, 8.5e3, 2.8e6, 7.1e7", "r²SCAN+rVV10": "6.8e2, 6.6e4, 1.2e7, 2.2e8", "RPBE": "1.7e3, 1.4e5, 2.0e7, 3.3e8", "fastest_over_slowest": "32, 16, 7.2, 4.6"}, "descending by a hop": {"prefactor": "2.9e12, 2.9e12, 2.9e12, 2.9e12 (from vibrations of 4.1, 4.1 and 6.9 THz at the site, and 5.8 and 6.9 THz across the saddle)", "PBEsol": "2.3e0, 6.2e2, 3.7e5, 1.3e7", "r²SCAN+rVV10": "2.9e-1, 1.2e2, 1.1e5, 5.1e6", "RPBE": "5.1e1, 7.4e3, 2.2e6, 5.0e7", "fastest_over_slowest": "1.8e2, 63, 19, 9.9"}, "descending by exchange": {"prefactor": "3.2e12, 3.2e12, 3.2e12, 3.2e12 (assumed to be that for hopping on the terrace, so these rates may be tenfold off or more)", "note": "The barrier is under 3 kT from 25 °C in RPBE, and from 100 °C in r²SCAN+rVV10, and from 250 °C in PBEsol. The motion is then no longer by separate hops, and the rate is only a scale.", "PBEsol": "3.6e10, 8.9e10, 2.5e11, 4.4e11", "r²SCAN+rVV10": "1.4e11, 2.6e11, 5.4e11, 8.0e11", "RPBE": "4.5e11, 6.7e11, 1.0e12, 1.3e12", "fastest_over_slowest": "13, 7.5, 4.2, 3.1"}}, "sites_and_saddles_in_PBEsol": {"terrace site": {"nearest_neighbours_A": "1 Pd at 2.33, 2 Pd at 2.34", "distance_beyond_the_edge's_row_A": -3.07, "height_over_the_edge's_row_A": 1.75, "most_displaced_atom_of_the_slab": "Pd, by 0.11 Å", "adatom's_Bader_charge_e": 0.6, "adatom's_Hirshfeld_moment_muB": 3.59, "cell's_moment_muB": 9.8, "change_in_the_work_function_eV": -0.46, "atoms_around_the_adatom_A": "Fe 0.00 0.00 0.00; Pd 0.00 1.30 -1.94; Pd -1.44 -1.13 -1.45; Pd 1.44 -1.13 -1.45; Pd 0.00 -3.39 -1.09; Pd -2.74 1.22 -1.91; Pd 2.74 1.22 -1.91; Pd 0.00 -0.79 -3.80"}, "saddle on the terrace": {"energy_over_the_terrace_site_eV": 0.138, "nearest_neighbours_A": "2 Pd at 2.28, 1 Pd at 2.66", "distance_beyond_the_edge's_row_A": -3.49, "height_over_the_edge's_row_A": 1.71, "most_displaced_atom_of_the_slab": "Pd, by 0.24 Å", "adatom's_Bader_charge_e": 0.6, "adatom's_Hirshfeld_moment_muB": 3.57, "cell's_moment_muB": 8.32, "change_in_the_work_function_eV": -0.43, "adatom's_rough_share_of_the_motion_along_the_path": 0.94, "atoms_around_the_adatom_A": "Fe 0.00 0.00 0.00; Pd -0.70 -1.67 -1.38; Pd 0.86 0.94 -1.89; Pd -1.91 0.78 -1.68; Pd 2.05 -1.42 -1.25; Pd -0.59 3.13 -2.25; Pd 0.76 -1.19 -3.68; Pd -3.38 -1.51 -1.36; Pd 0.76 -3.84 -0.97; Pd 3.54 0.84 -1.81"}, "site at the brink": {"energy_over_the_terrace_site_eV": 0.107, "nearest_neighbours_A": "3 Pd at 2.34", "distance_beyond_the_edge's_row_A": -1.46, "height_over_the_edge's_row_A": 1.73, "most_displaced_atom_of_the_slab": "Pd, by 0.15 Å", "adatom's_Bader_charge_e": 0.58, "adatom's_Hirshfeld_moment_muB": 3.55, "cell's_moment_muB": 6.1, "change_in_the_work_function_eV": -0.44, "atoms_around_the_adatom_A": "Fe 0.00 0.00 0.00; Pd 0.00 -1.91 -1.35; Pd 1.43 0.55 -1.76; Pd -1.43 0.55 -1.76; Pd 2.74 -1.77 -1.38; Pd -2.75 -1.77 -1.38; Pd 0.00 2.81 -2.22; Pd 0.00 0.79 -4.12"}, "saddle of the descent by a hop": {"energy_over_the_terrace_site_eV": 0.822, "nearest_neighbours_A": "2 Pd at 2.26", "distance_beyond_the_edge's_row_A": 0.87, "height_over_the_edge's_row_A": 1.48, "most_displaced_atom_of_the_slab": "Pd, by 0.15 Å", "adatom's_Bader_charge_e": 0.53, "adatom's_Hirshfeld_moment_muB": 3.67, "cell's_moment_muB": 6.88, "change_in_the_work_function_eV": -0.48, "adatom's_rough_share_of_the_motion_along_the_path": 0.95, "atoms_around_the_adatom_A": "Fe 0.00 0.00 0.00; Pd -1.51 0.53 -1.59; Pd 1.51 0.53 -1.59; Pd 0.00 2.79 -1.95; Pd -1.37 -1.57 -3.27; Pd 1.38 -1.57 -3.27; Pd 0.00 0.75 -3.85"}, "saddle of the descent by exchange": {"energy_over_the_terrace_site_eV": 0.222, "nearest_neighbours_A": "1 Pd at 2.27, 1 Pd at 2.30, 1 Pd at 2.47, 1 Pd at 2.57", "distance_beyond_the_edge's_row_A": -0.79, "height_over_the_edge's_row_A": 1.18, "most_displaced_atom_of_the_slab": "Pd, by 1.07 Å, with its neighbours 1 Fe at 2.27, 1 Pd at 2.50, 1 Pd at 2.59, 1 Pd at 2.75 Å", "adatom's_Bader_charge_e": 0.61, "adatom's_Hirshfeld_moment_muB": 3.5, "cell's_moment_muB": 6.25, "change_in_the_work_function_eV": -0.26, "adatom's_rough_share_of_the_motion_along_the_path": 0.39, "atoms_around_the_adatom_A": "Fe 0.00 0.00 0.00; Pd -0.87 -1.93 -0.82; Pd 1.07 1.43 -1.46; Pd -1.71 1.21 -1.30; Pd 2.21 -0.96 -0.89; Pd 0.94 -0.80 -3.18; Pd -3.28 -0.99 -0.92; Pd -1.74 -0.82 -3.18; Pd -0.38 1.54 -3.72; Pd -0.37 3.60 -1.83"}, "site at the step's foot": {"energy_over_the_terrace_site_eV": -1.019, "nearest_neighbours_A": "2 Pd at 2.40, 2 Pd at 2.50, 1 Pd at 2.60", "distance_beyond_the_edge's_row_A": 2.16, "height_over_the_edge's_row_A": -0.24, "most_displaced_atom_of_the_slab": "Pd, by 0.12 Å", "adatom's_Bader_charge_e": 0.65, "adatom's_Hirshfeld_moment_muB": 3.51, "cell's_moment_muB": 9.16, "change_in_the_work_function_eV": -0.16, "atoms_around_the_adatom_A": "Fe 0.00 0.00 0.00; Pd -1.45 0.04 -1.92; Pd 1.45 0.04 -1.92; Pd 1.38 2.08 -0.13; Pd -1.38 2.08 -0.13; Pd 0.00 -2.22 -1.34; Pd 0.00 2.37 -2.45; Pd -2.75 -2.28 -1.44; Pd 2.75 -2.28 -1.44"}, "saddle along the step's foot": {"energy_over_the_terrace_site_eV": -0.367, "nearest_neighbours_A": "1 Pd at 2.30, 2 Pd at 2.50, 1 Pd at 2.59", "distance_beyond_the_edge's_row_A": 2.85, "height_over_the_edge's_row_A": -0.33, "most_displaced_atom_of_the_slab": "Pd, by 0.28 Å", "adatom's_Bader_charge_e": 0.65, "adatom's_Hirshfeld_moment_muB": 3.59, "cell's_moment_muB": 10.22, "change_in_the_work_function_eV": -0.21, "adatom's_rough_share_of_the_motion_along_the_path": 0.87, "atoms_around_the_adatom_A": "Fe 0.00 0.00 0.00; Pd 0.00 0.78 -2.17; Pd -1.36 -1.57 -1.39; Pd 1.37 -1.57 -1.39; Pd 0.00 2.58 -0.19; Pd -2.74 0.72 -1.89; Pd 2.75 0.72 -1.89; Pd -2.74 2.79 -0.22; Pd 2.74 2.79 -0.22; Pd 0.00 -3.91 -1.04; Pd 0.00 -1.26 -3.88"}, "rearranged structure": {"energy_over_the_terrace_site_eV": -1.076, "nearest_neighbours_A": "1 Pd at 2.49, 1 Pd at 2.52, 1 Pd at 2.53, 1 Pd at 2.62, 1 Pd at 2.63, 1 Pd at 2.64, 1 Pd at 2.70, 1 Pd at 2.73", "distance_beyond_the_edge's_row_A": -0.02, "height_over_the_edge's_row_A": -0.16, "most_displaced_atom_of_the_slab": "Pd, by 2.52 Å, with its neighbours 1 Fe at 2.53, 1 Pd at 2.57, 1 Pd at 2.64, 1 Pd at 2.65, 1 Pd at 2.80 Å", "adatom's_Bader_charge_e": 0.67, "adatom's_Hirshfeld_moment_muB": 3.38, "cell's_moment_muB": 9.76, "change_in_the_work_function_eV": -0.15, "atoms_around_the_adatom_A": "Fe 0.00 0.00 0.00; Pd 1.35 0.23 -2.08; Pd -1.39 0.24 -2.09; Pd 1.22 -2.13 0.61; Pd -0.10 -2.08 -1.59; Pd 1.33 2.26 -0.20; Pd -1.35 2.26 -0.20; Pd -2.70 -0.03 0.19; Pd 2.72 0.01 0.20; Pd -0.01 2.58 -2.56; Pd 2.76 -2.10 -1.55; Pd -2.80 -2.11 -1.50"}}, "clean_surface": {"work_function_eV": {"PBEsol": 5.22, "r²SCAN+rVV10": 5.1, "RPBE": 4.89}, "largest_Hirshfeld_moment_of_an_atom_muB": {"PBEsol": 0.0, "r²SCAN+rVV10": 0.48, "RPBE": 0.37}}, "free_atom": {"moment_muB": {"PBEsol": 4.0, "r²SCAN+rVV10": 4.0, "RPBE": 4.0}}, "notes_on_the_results": {"doubts": ["The search met a structure in which the atom has gone beneath the surface, or displaced or reacted with its atoms, and which is 0.06 eV lower in PBEsol. So any barriers are those of a metastable adatom. In PBEsol that structure is the exchange's end.", "The clean slab is magnetic in r²SCAN+rVV10 (up to 0.48 μB on an atom) and RPBE (up to 0.37 μB on an atom), but not in PBEsol. That magnetism may be an error of the functional, which its values then carry."]}, "run_times": ["r²SCAN+rVV10 relaxation of a bulk metal in the DFT code (1 atoms): 9 s on 8 vCPUs (AMD EPYC).", "r²SCAN+rVV10 relaxation of a clean slab (80 atoms): 2,208 s on 16 vCPUs (AMD EPYC).", "PBEsol relaxation of a bulk metal in the DFT code (1 atoms): 7 s on 8 vCPUs (AMD EPYC).", "PBEsol relaxation of a clean slab, 2 runs (80 atoms): 190 to 697 s each on 16 vCPUs (Intel Xeon).", "search for sites and paths on the learned potential PET-OMat-S v1.0.0 (81 atoms): 243 s on 8 vCPUs (AMD EPYC).", "PBEsol single points that steer the search in the DFT code, 8 runs (81 atoms): 17 to 22 s each on one H100.", "search for sites and paths on the learned potential PET-OMat-S v1.0.0, corrected to the DFT points so far, 3 runs (81 atoms): 155 to 248 s each on 8 vCPUs (AMD EPYC).", "PBEsol points that settle a minimum, and its search for lower states, in the DFT code, 5 runs (81 atoms): 33 to 51 s each on one H100.", "PBEsol points that settle a saddle, and its search for lower states, in the DFT code, 4 runs (81 atoms): 36 to 41 s each on one H100.", "PBEsol single point of a clean slab, with the search for lower states, in the DFT code (80 atoms): 1,566 s on 16 vCPUs (Intel Xeon).", "PBEsol states of a free atom in the DFT code (1 atoms): 20 s on 8 vCPUs (AMD EPYC).", "PBEsol single points for the adatom's vibrations in the DFT code, 6 runs (81 atoms): 31 to 47 s each on one H100.", "r²SCAN+rVV10 single point of a clean slab, with the search for lower states, in the DFT code (80 atoms): 855 s on 16 vCPUs (Intel Xeon).", "r²SCAN+rVV10 states of a free atom in the DFT code (1 atoms): 74 s on 8 vCPUs (AMD EPYC).", "r²SCAN+rVV10 points that settle a minimum, and its search for lower states, in the DFT code, 3 runs (81 atoms): 45 to 55 s each on one H100.", "r²SCAN+rVV10 points that settle a saddle, and its search for lower states, in the DFT code, 4 runs (81 atoms): 64 to 73 s each on one H100.", "RPBE relaxation of a bulk metal in the DFT code (1 atoms): 12 s on 8 vCPUs (AMD EPYC).", "RPBE relaxation of a clean slab, 2 runs (80 atoms): 157 to 721 s each on 16 vCPUs (AMD EPYC 9755).", "RPBE single point of a clean slab, with the search for lower states, in the DFT code (80 atoms): 716 s on 16 vCPUs (AMD EPYC 9755).", "RPBE states of a free atom in the DFT code (1 atoms): 76 s on 8 vCPUs (AMD EPYC).", "RPBE points that settle a minimum, and its search for lower states, in the DFT code, 3 runs (81 atoms): 34 to 43 s each on one H100.", "RPBE points that settle a saddle, and its search for lower states, in the DFT code, 4 runs (81 atoms): 48 to 50 s each on one H100."]}